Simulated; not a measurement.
{"formula": "IrGe", "space_group": "Pnma", "property": "lattice thermal conductivity", "of": {"temperature_K": 300}, "method": {"name": "the phonons' Boltzmann equation with three-phonon, four-phonon and isotope scattering but none by electrons, and wave-like tunnelling between branches, on forces from r²SCAN", "program": "The DFT code, phono3py 4.13 and FourPhonon 1.3, with our own scripts for the force constants", "known_error": "In our test on six metals, against the lattice's part in published calculations that have the electrons' scattering, three came within 15% and three were about 2 to 4 times too high, and four carbides and nitrides that we checked for their high values were 4 to 9 times too high."}, "notes": ["The conductivity is a mean over directions, for the perfect lattice as it is at 0 K, whether or not that survives to this temperature.", "The force constants were fitted to the forces in 140 randomly displaced supercells, without the long-range forces of Born charges, which need a gap.", "In r²SCAN the crystal has no gap, or one of under 0.1 eV. Heat that electrons carry, which is most of a good metal's, is left out, and so is their scattering of phonons. In our test, InAs, InSb and black phosphorus, whose calculated gaps are under 0.1 eV, came within 13% of their measured conductivities. Cu, TiC and θ-TaN came within 15% of the lattice's part in published calculations that have that scattering, but W was 4 times as high. Al was about 2 to 3.5 times as high as published even without it.", "The strongest bonds set the cubic forces' share, which says little of a loosely held atom.", "The carriers' medians are weighted by the heat that each mode carries, and that of the free path needn't be the product of the other two. These medians follow whichever modes still carry the heat, so more scattering can raise them.", "The carriers' speed along a direction is only its part that way, and the figures that name no direction are of the mean.", "Branches are counted from the lowest at each wavevector.", "The phonons' mesh has 1,215 wavevectors, and a listed mode's share of the heat is that of all its equivalent wavevectors together. The modes nearest Γ also stand for the longer waves that the mesh misses, so their shares, and those of the lowest frequencies, depend on the mesh.", "Tunnelling between branches is in the conductivity, and is left out of the shares of the heat and of the medians. Tunnelling isn't calculated again for any figure in grains, with one isotope or without four-phonon scattering.", "The grains' walls are taken to scatter every phonon.", "The heat capacity and the diffusivity too are the vibrations' alone.", "The supercells' electrons are smeared by 0.2 eV, which weakens any anomaly that comes from the Fermi surface.", "Wavevectors q are in the reciprocal axes of the conventional cell.", "The values leave out spin–orbit coupling."], "caution": "The crystal's structure or ground state is in some doubt; see the notes after the results.", "values": {"conductivity_W_per_m_K": 4.2, "conductivity_by_axis_W_per_m_K": {"a": 5.6, "b": 2.7, "c": 4.4}, "isotopically_pure_conductivity_W_per_m_K": 4.3, "conductivity_in_100_nm_grains_W_per_m_K": 2.8, "lattice_thermal_diffusivity_mm2_per_s": 1.7, "isochoric_heat_capacity_MJ_per_m3_K": 2.51, "heat_carriers": {"median_free_path_nm": 28, "median_speed_km_per_s": 2.2, "median_lifetime_ps": 11, "percent_of_heat_capacity_that_carries_half_the_heat": 0.87}, "heat_carriers_along_the_best_direction": {"median_speed_km_per_s": 1.9, "median_lifetime_ps": 8.2, "percent_of_heat_capacity_that_carries_half_the_heat": 0.65}, "heat_carriers_along_the_worst_direction": {"median_speed_km_per_s": 1.4, "median_lifetime_ps": 8.4, "percent_of_heat_capacity_that_carries_half_the_heat": 0.56}, "frequency_below_which_heat_is_carried_cm-1": {"50%": 46, "90%": 117}, "percent_of_heat_by_frequency_cm-1": {"0 to 20": 8, "20 to 40": 33, "40 to 60": 26, "60 to 80": 13, "80 to 100": 5, "100 to 120": 5, "120 to 140": 4, "140 to 160": 2, "over 160": 3}, "percent_of_heat_by_branch": {"1": 25, "2": 22, "3": 29, "4": 6, "5": 2, "6": 1, "7 to 24": 15}, "modes_that_carry_the_most_heat": [{"branch": 3, "at": "q = (1/9, 0, 0)", "equivalent_wavevectors": 2, "frequency_cm-1": 35, "speed_km_per_s": 5.2, "lifetime_ps": 68, "percent_of_heat": 4.9}, {"branch": 3, "at": "q = (0, 0, 1/9)", "equivalent_wavevectors": 2, "frequency_cm-1": 26, "speed_km_per_s": 4.3, "lifetime_ps": 100, "percent_of_heat": 4.4}, {"branch": 3, "at": "q = (0, 1/15, 1/9)", "equivalent_wavevectors": 4, "frequency_cm-1": 37, "speed_km_per_s": 4.1, "lifetime_ps": 42, "percent_of_heat": 2.9}, {"branch": 1, "at": "q = (0, 0, 1/9)", "equivalent_wavevectors": 2, "frequency_cm-1": 13, "speed_km_per_s": 2.3, "lifetime_ps": 230, "percent_of_heat": 2.7}, {"branch": 3, "at": "q = (1/9, 0, 1/9)", "equivalent_wavevectors": 4, "frequency_cm-1": 42, "speed_km_per_s": 4.7, "lifetime_ps": 28, "percent_of_heat": 2.6}, {"branch": 2, "at": "q = (1/9, 0, 1/9)", "equivalent_wavevectors": 4, "frequency_cm-1": 23, "speed_km_per_s": 2.5, "lifetime_ps": 75, "percent_of_heat": 2.0}, {"branch": 3, "at": "q = (1/9, 1/15, 1/9)", "equivalent_wavevectors": 8, "frequency_cm-1": 50, "speed_km_per_s": 4.4, "lifetime_ps": 14, "percent_of_heat": 2.0}, {"branch": 2, "at": "q = (1/9, 1/15, 1/9)", "equivalent_wavevectors": 8, "frequency_cm-1": 27, "speed_km_per_s": 2.4, "lifetime_ps": 42, "percent_of_heat": 1.9}], "heat_capacity_weighted_anharmonic_linewidth_percent_of_frequency": 2.6, "cubic_forces_at_classical_thermal_displacements_percent_of_harmonic": 19, "four_phonon_percent_of_heat_carrying_phonons_scattering": 5, "tunnelling_percent_of_conductivity": 3}, "structure": {"cell": {"a": 5.573, "b": 3.562, "c": 6.294}, "sites": [["Ir", "4c", 0.0014, 0.25, 0.2093], ["Ge", "4c", 0.193, 0.25, 0.5772]], "relaxed_in": "r²SCAN", "starting_structure": "a measured one from the Crystallography Open Database"}, "ground_state": {"method": "r²SCAN", "program": "dft", "energy_above_hull_meV_per_atom": 0, "magnetic_order": "none"}, "notes_on_the_results": {"notes": ["The conductivity would be 6% higher without four-phonon scattering, and 1% lower in the relaxation-time approximation.", "Our own correction for the longest sound waves, which phono3py's mesh samples poorly, gives 13% of the conductivity.", "A separate calculation of its harmonic spectrum, by frozen waves, found no imaginary mode at its own wavevectors.", "The remaining notes are on the crystal's structure and ground state.", "Learned potentials relaxed some other structures of this formula and put them higher, and DFT didn't calculate them, so one may still be lower."]}, "run_times": {"this_property": ["Drawing of randomly displaced supercells: 1 s on 4 vCPUs (AMD EPYC).", "r²SCAN single point, 144 runs: from 11 s (24 atoms, 42 k-points) to 2.0 min (40 atoms, 42 k-points) on 16 vCPUs, summing to 82 min.", "phono3py and FourPhonon, phonon Boltzmann transport with three-phonon scattering and randomly sampled four-phonon processes, after a fit of force constants to given forces (8 atoms, 1,215 three-phonon q-points): 3.3 min on 16 vCPUs (AMD EPYC).", "Together these used 23 vCPU-hours."]}}